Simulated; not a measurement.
{"formula": "K7SrY2B15O30", "space_group": "R32", "property": "orbital make-up of the electronic states", "method": {"name": "r²SCAN, with Löwdin's projections of the states", "program": "our DFT code", "known_error": "In our tests on 61 crystals, our DFT code and VASP agreed within 0.05 eV on a centre and 1 point on a share nine times in ten, but another choice of orbitals often changes a share by 10 to 60% of itself, and typically moves a centre by 0.1 eV, or by 0.3 for an early metal's d and 0.7 for a metal's p."}, "notes": ["Our DFT code projects the states on free atoms' orbitals, made orthogonal by Löwdin's method, and our own script averages over energy, so counts and shares are approximate.", "A shell's centre is the mean energy of the middle 80% of its filled states, over all its element's atoms, and its marks are the means around their 10% and 90% points. Its count includes its share of the bonds, so a formally empty shell has one too.", "What a shell has below the lowest energy that is counted, as in the 2s bands of N, O and F, is left out, so its count can be short.", "Energies are from the valence-band top, and states are counted down to −12 eV, or −17 for K 3p. A shell may have gaps between its marks, so its centre is a mean and needn't be a level. Weight in a distant band can pull a mark far out, and the centre too.", "The shares of the highest filled and the lowest empty state are means over any states that are degenerate with them. Those within 0.3 eV can differ, since a flatter band nearby can outweigh that state.", "The empty d shell of Sr is projected on for the shares, and not for the counts.", "The d shells of Sr and Y are wide enough to take in part of the neighbours' states, so their weight in the filled states can be too high.", "The remaining notes are on the crystal's structure and ground state.", "The gap in r²SCAN is typically 20 to 30% too narrow, by our tests."], "caution": "Some of these results are doubtful; see the notes after them.", "structure": {"cell": {"a": 13.114, "c": 15.404}, "sites": [["K", "3a", 0, 0, 0], ["K", "9d", 0.4875, 0, 0], ["K", "9e", 0.4641, 0, 0.5], ["Sr", "3b", 0, 0, 0.5], ["Y", "6c", 0, 0, 0.2735], ["B", "9d", 0.7473, 0, 0], ["B", "18f", 0.0799, 0.548, 0.2821], ["B", "18f", 0.0987, 0.871, 0.1326], ["O", "18f", 0.0035, 0.8148, 0.0776], ["O", "18f", 0.0062, 0.476, 0.2155], ["O", "18f", 0.0369, 0.5985, 0.3391], ["O", "18f", 0.0429, 0.1442, 0.6223], ["O", "18f", 0.0609, 0.1639, 0.1983]], "relaxed_in": "r²SCAN", "starting_structure": "a measured one from the Crystallography Open Database"}, "values": {"filled_shells": {"K 3p": {"electrons_per_atom": 6.0, "centre_eV": -11.3, "lower_mark_eV": -11.4, "upper_mark_eV": -11.2}, "Y 4d": {"electrons_per_atom": 1.1, "centre_eV": -2.52, "lower_mark_eV": -4.7, "upper_mark_eV": -0.7}, "B 2p": {"electrons_per_atom": 1.1, "centre_eV": -4.48, "lower_mark_eV": -6.9, "upper_mark_eV": -2.0}, "O 2p": {"electrons_per_atom": 5.0, "centre_eV": -2.44, "lower_mark_eV": -6.5, "upper_mark_eV": -0.4}}, "shares_within_0.3_eV_of_the_valence_band_top_percent": {"O 2p": 96, "B 2p": 1, "the rest": 3}, "shares_within_0.3_eV_of_the_conduction_band_bottom_percent": {"Sr 4d": 4, "O 2p": 2, "B 2p": 2, "the rest": 91}, "shares_of_the_highest_filled_state_percent": {"O 2p": 96, "the rest": 3}, "shares_of_the_lowest_empty_state_percent": {"Sr 4d": 4, "B 2p": 1, "O 2p": 1, "the rest": 94}}, "ground_state": {"method": "r²SCAN", "program": "our DFT code", "energy_above_hull_meV_per_atom": 1, "magnetic_order": "none"}, "notes_on_the_results": {"notes": ["The highest energy at which K 3p holds most of the states is −11.14 eV, and the next band begins 2.90 eV above that.", "The rest of the states lies in shells that aren't named, such as most elements' outer s, or in no orbital, as between the atoms. At the conduction-band bottom it is so large that the named shells are a poor description. Most metals' empty p shells aren't projected on, so their neighbours' counts and shares take in part of that weight."]}, "run_times": {"this_property": ["Our DFT code, r²SCAN single point with density of states, 2 runs (55 atoms, 3×3×3 k-mesh, 6×6×6 k-mesh for the density of states): 1.8 to 2.8 min each on 16 vCPUs (AMD EPYC).", "Of these, the runs added for the analysis of the shells (methods run: r²SCAN) used 29 vCPU-minutes.", "Of these, the runs added for the analysis of the band edges (methods run: r²SCAN) used 45 vCPU-minutes.", "A calculation may also rest on runs that weren't added for it."]}}